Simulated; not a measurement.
{"material": "amorphous SiO₂/largely crystalline HfO₂ with an oxide layer of 50% Tc and 50% Yb", "family": "dipole layers between amorphous silica and largely crystalline hafnia", "design": {"dopant": "Tc", "codopant": "Yb", "share": 50}, "added_cations_1e14_per_cm2": {"Tc": 3.63, "Yb": 3.63}, "method": "Learned potentials made this structure. NEP89 quenched the two films, and PET-MAD relaxed them, and then, with every mass set to 25 u, melted the middle of the stack at 5000 K, held it at 3200 K for 4.5 ps, cooled it to 1400 K in 9 ps and then to 100 K, and relaxed it. r²SCAN in VASP at 420 eV (PAW, Γ point, dipole correction) then relaxed it for up to 12 steps, towards 0.12 eV/Å. Atoms tagged 0 stayed where the potentials put them, and those tagged 2 moved as one body. A threshold shift is the vacuum step of a blank, which is the same stack with a layer of HfO₂, less this stack's. The learned potential is poor for open 4f shells, so it melted Lu in place of Yb, and only the DFT relaxation tells the two apart. There Yb is trivalent, with its 4f electrons held in the core, so their levels are left out of the gap. In trials with Tc alone, no chain of bonds joined the silica to the hafnia in 8 of 11 cells. The shift of such a cell is that of two separate faces with the oxide between them, and not of a bonded gate stack. Our DFT code has no PAW file of Eu, Gd or Yb with 4f in the core, so VASP calculated these cells. The undoped ones are our DFT code's.", "check_against_measurements": "This method missed its check: for six elements, differences between mean shifts were 0.32 V off, where 0.25 was allowed and predicting no change gives 0.44. That supports a large change's direction, and not its size. The other quantities are unchecked. No measured shift was compared for Tc. No measured shift was compared for Yb.", "limits": "There is no silicon channel, gate metal or fixed charge, and the layer was put at the interface by hand. The potentials have no explicit long-range electrostatics. PET-MAD's energies favour large dipoles more than r²SCAN's do, so it probably exaggerates differences between layers. The slab's free faces can set its gap. The melt's height is fixed by an assumed volume for each oxide, which the added thickness mostly repeats.", "note": "This is one small glass. Its step scatters from glass to glass by 0.6 to 1.2 V, depending on the layer, so only the mean of many is a prediction. A state's shares are of its weight inside VASP's PAW spheres, and another division would give other shares.", "zero_of_the_shifts": "The blank only adds HfO₂ to HfO₂, which should shift nothing, yet its vacuum step lies 0.26 ± 0.05 V from that of the stack with no layer, for an unknown cause. So the zero of these shifts is unsure by about that much, and those from the blank were mostly more negative than the measured ones.", "left_out_of_the_mean_because": "the gap was under 0.2 eV", "r2SCAN": {"vacuum_step_hafnia_less_silica_eV": -2.534, "slab_gap_eV": 0.126, "highest_filled_state_shares": {"Si": 0.01, "O": 0.98, "Hf": 0.0, "Tc": 0.0, "Yb": 0.01}, "lowest_empty_state_shares": {"Si": 0.0, "O": 0.4, "Hf": 0.02, "Tc": 0.58, "Yb": 0.0}, "threshold_shift_V": 1.268, "largest_force_left_eV_per_angstrom": 0.626, "dopants": {"Tc": {"effective_coordination_number": 3.93, "oxygen_bond_angstrom": 1.709, "share_of_its_oxygens_on_Si": 0.06, "share_of_its_oxygens_on_Hf": 0.38}, "Yb": {"effective_coordination_number": 4.8, "oxygen_bond_angstrom": 2.174, "share_of_its_oxygens_on_Si": 0.58, "share_of_its_oxygens_on_Hf": 0.32}}, "Si_O_Si_bridges": 43, "oxygens_on_one_Si": 10, "O_O_bonds": 0}, "structure_from_the_learned_potentials": {"cell_angstrom": [10.5, 10.5, 31.0], "elements": "Si O Si O O O O O O Si O O Si O O O Si O O O Si O O O Si O O O O O Si O Si Si Si Si Si Si O O O O O Si Si O O O Si O O Si O Si Si O O Si O Si O O O O Si O O O O O Si O O O O Hf O O O O Hf O O Hf O Hf Hf O O O O O Hf O Hf O Hf O Hf Hf Hf O Hf O Hf O Hf O Hf O O Hf O O Hf O Hf O O O O O O Hf Hf Hf Hf O O O O Hf O O O O O O O O O Hf O O O O Tc O O O O O Yb Tc O O O O O O O O Tc O O Tc Yb Yb O Yb O O", "tags": "1101011001111011100000001111101011110001110010010010100110011011100100011222211212221212111121121112121222112221121122111211122112222222111122121111111111111111111111111111", "positions_angstrom": [[9.446, 3.332, 13.765], [0.209, 4.25, 13.871], [9.562, 9.841, 6.592], [8.123, 8.704, 12.618], [8.583, 8.67, 5.984], [0.654, 2.889, 18.192], [3.809, 1.469, 10.505], [3.155, 3.699, 8.147], [9.185, 4.072, 5.888], [4.014, 8.597, 11.927], [1.645, 7.819, 9.882], [9.09, 8.922, 10.142], [7.531, 8.522, 9.77], [2.905, 9.26, 7.88], [3.942, 8.91, 10.316], [5.408, 3.532, 9.505], [2.549, 9.12, 9.477], [1.441, 1.63, 7.583], [7.373, 2.01, 6.067], [2.531, 6.176, 7.597], [7.741, 3.559, 6.518], [5.068, 5.57, 7.877], [2.299, 7.861, 5.657], [6.284, 1.317, 8.338], [9.504, 8.868, 11.714], [1.476, 2.67, 9.87], [7.254, 7.196, 10.713], [10.283, 10.188, 12.172], [4.002, 10.031, 12.648], [8.574, 0.166, 7.609], [2.235, 1.397, 10.594], [7.752, 3.458, 8.174], [6.894, 4.846, 12.935], [6.754, 2.642, 9.213], [4.889, 4.437, 10.717], [0.502, 0.809, 13.048], [7.122, 0.737, 7.082], [2.515, 6.272, 5.98], [0.587, 4.054, 7.603], [0.023, 7.636, 11.975], [4.046, 3.807, 12.012], [3.826, 5.471, 10.036], [2.121, 0.061, 5.679], [1.067, 1.28, 6.014], [6.988, 7.575, 12.265], [4.037, 5.784, 5.503], [10.129, 0.573, 5.68], [1.513, 5.558, 11.517], [3.575, 5.255, 8.432], [0.416, 9.106, 7.104], [9.78, 1.823, 13.398], [7.108, 8.424, 6.683], [1.652, 1.582, 12.136], [5.492, 5.781, 6.317], [1.964, 9.177, 6.554], [1.764, 10.448, 9.997], [1.339, 0.34, 14.325], [1.657, 3.068, 8.319], [7.347, 8.009, 8.243], [4.712, 3.092, 13.395], [6.56, 9.665, 10.268], [6.373, 9.893, 6.524], [2.7, 7.727, 12.29], [6.215, 4.945, 11.475], [1.448, 7.136, 11.366], [0.985, 2.749, 5.305], [1.237, 5.369, 5.432], [7.15, 2.105, 10.651], [6.233, 7.219, 6.051], [6.572, 4.59, 5.99], [0.334, 4.105, 6.002], [5.775, 4.205, 13.948], [9.503, 6.766, 19.998], [2.347, 8.216, 23.875], [0.584, 3.282, 25.69], [4.096, 7.102, 24.161], [5.842, 5.696, 23.676], [4.079, 1.632, 22.042], [9.269, 1.455, 19.997], [7.6, 0.476, 25.626], [5.899, 10.446, 21.634], [4.092, 3.286, 25.688], [0.591, 0.474, 25.632], [4.09, 1.851, 24.163], [3.873, 4.427, 21.332], [0.596, 7.099, 24.168], [9.517, 5.585, 21.542], [7.588, 3.285, 25.686], [7.117, 5.093, 16.661], [6.06, 9.262, 15.822], [1.95, 7.311, 16.995], [5.76, 3.55, 18.924], [9.339, 4.435, 25.263], [6.321, 3.778, 21.379], [5.753, 5.658, 21.42], [2.335, 0.439, 23.678], [5.699, 5.412, 18.283], [0.552, 1.683, 21.994], [7.437, 2.615, 20.203], [2.338, 4.434, 25.263], [2.331, 0.331, 21.498], [5.84, 2.967, 23.868], [9.287, 0.111, 21.539], [4.089, 5.726, 25.629], [0.586, 1.849, 24.161], [4.102, 8.534, 25.69], [7.795, 7.963, 20.204], [0.598, 6.874, 22.077], [5.841, 4.436, 25.257], [7.596, 8.535, 25.688], [5.847, 8.219, 23.866], [3.882, 8.29, 20.111], [9.031, 3.851, 20.696], [9.339, 5.695, 23.682], [2.383, 5.765, 21.571], [5.779, 1.285, 20.124], [9.349, 9.687, 25.259], [9.35, 8.217, 23.874], [2.267, 6.98, 20.028], [7.025, 5.908, 19.665], [0.88, 4.489, 21.128], [0.601, 8.532, 25.695], [4.012, 9.612, 21.708], [4.283, 2.758, 20.347], [0.322, 2.73, 20.309], [7.592, 1.851, 24.157], [5.849, 9.684, 25.258], [7.61, 6.66, 21.962], [2.327, 9.594, 19.837], [5.844, 0.442, 23.676], [7.587, 5.728, 25.635], [7.596, 7.102, 24.162], [4.093, 0.476, 25.631], [2.337, 2.963, 23.878], [9.345, 0.442, 23.671], [2.332, 5.691, 23.68], [9.81, 5.222, 17.182], [0.602, 9.686, 21.768], [4.128, 6.952, 22.019], [7.669, 9.386, 21.837], [0.59, 5.724, 25.64], [2.348, 9.685, 25.263], [7.595, 1.476, 21.976], [9.338, 2.969, 23.869], [3.507, 8.807, 15.291], [5.328, 1.633, 13.251], [8.573, 4.154, 16.846], [2.77, 6.206, 14.583], [5.902, 8.815, 20.222], [8.267, 3.077, 18.143], [4.455, 8.971, 18.062], [7.213, 7.966, 18.023], [5.61, 0.724, 11.216], [6.112, 9.24, 17.5], [4.616, 6.479, 16.693], [1.927, 4.173, 16.133], [2.898, 1.685, 16.779], [4.654, 6.367, 19.614], [6.745, 0.234, 17.936], [9.23, 9.317, 19.868], [3.338, 3.922, 18.471], [3.343, 2.903, 14.233], [3.218, 7.229, 15.898], [7.28, 6.358, 13.321], [8.198, 3.911, 12.952], [2.215, 3.123, 17.4], [2.09, 4.549, 13.193], [0.592, 8.279, 20.2], [2.374, 1.958, 20.102], [3.376, 0.614, 14.302], [8.831, 3.208, 15.367], [5.402, 7.912, 12.433]]}, "structure_after_r2SCAN": {"cell_angstrom": [10.5, 10.5, 31.0], "elements": "Si O Si O O O O O O Si O O Si O O O Si O O O Si O O O Si O O O O O Si O Si Si Si Si Si Si O O O O O Si Si O O O Si O O Si O Si Si O O Si O Si O O O O Si O O O O O Si O O O O Hf O O O O Hf O O Hf O Hf Hf O O O O O Hf O Hf O Hf O Hf Hf Hf O Hf O Hf O Hf O Hf O O Hf O O Hf O Hf O O O O O O Hf Hf Hf Hf O O O O Hf O O O O O O O O O Hf O O O O Tc O O O O O Yb Tc O O O O O O O O Tc O O Tc Yb Yb O Yb O O", "tags": "1101011001111011100000001111101011110001110010010010100110011011100100011222211212221212111121121112121222112221121122111211122112222222111122121111111111111111111111111111", "positions_angstrom": [[9.356, 3.292, 13.897], [0.104, 4.226, 13.767], [9.562, 9.841, 6.592], [8.125, 8.616, 12.642], [8.583, 8.67, 5.984], [0.202, 2.892, 18.226], [3.713, 1.475, 10.684], [3.155, 3.699, 8.147], [9.185, 4.072, 5.888], [4.061, 8.513, 11.872], [1.627, 7.824, 9.862], [9.088, 8.913, 10.171], [7.545, 8.476, 9.781], [2.905, 9.26, 7.88], [3.938, 8.912, 10.281], [5.396, 3.489, 9.513], [2.531, 9.122, 9.472], [1.441, 1.63, 7.583], [7.373, 2.01, 6.067], [2.531, 6.176, 7.597], [7.741, 3.559, 6.518], [5.068, 5.57, 7.877], [2.299, 7.861, 5.657], [6.284, 1.317, 8.338], [9.499, 8.868, 11.743], [1.453, 2.702, 9.876], [7.326, 7.116, 10.696], [10.165, 10.258, 12.22], [4.119, 9.928, 12.634], [8.574, 0.166, 7.609], [2.14, 1.404, 10.627], [7.752, 3.458, 8.174], [6.84, 4.764, 12.984], [6.767, 2.632, 9.212], [4.9, 4.416, 10.714], [0.448, 0.808, 13.14], [7.122, 0.737, 7.082], [2.515, 6.272, 5.98], [0.587, 4.054, 7.603], [0.084, 7.699, 12.017], [4.045, 3.77, 11.994], [3.839, 5.457, 10.04], [2.121, 0.061, 5.679], [1.067, 1.28, 6.014], [7.016, 7.47, 12.246], [4.037, 5.784, 5.503], [10.129, 0.573, 5.68], [1.423, 5.527, 11.39], [3.575, 5.255, 8.432], [0.416, 9.106, 7.104], [9.75, 1.754, 13.77], [7.108, 8.424, 6.683], [1.39, 1.764, 12.113], [5.492, 5.781, 6.317], [1.964, 9.177, 6.554], [1.729, 10.443, 10.035], [1.479, 0.265, 14.225], [1.657, 3.068, 8.319], [7.347, 8.009, 8.243], [4.646, 3.062, 13.413], [6.55, 9.584, 10.319], [6.373, 9.893, 6.524], [2.742, 7.647, 12.221], [6.229, 4.873, 11.499], [1.446, 7.115, 11.335], [0.985, 2.749, 5.305], [1.237, 5.369, 5.432], [7.167, 2.076, 10.644], [6.233, 7.219, 6.051], [6.572, 4.59, 5.99], [0.334, 4.105, 6.002], [5.666, 4.205, 13.991], [8.959, 7.263, 20.041], [1.82, 8.654, 23.887], [0.057, 3.721, 25.702], [3.569, 7.54, 24.174], [5.315, 6.134, 23.688], [3.625, 2.063, 22.052], [8.739, 1.919, 20.054], [7.073, 0.914, 25.639], [5.339, 10.952, 21.64], [3.565, 3.725, 25.701], [0.064, 0.912, 25.645], [3.563, 2.289, 24.176], [3.336, 4.905, 21.278], [0.069, 7.538, 24.181], [8.985, 6.052, 21.538], [7.061, 3.723, 25.698], [6.937, 5.44, 16.747], [5.104, 9.82, 15.768], [1.384, 6.846, 16.441], [5.343, 4.143, 18.964], [8.812, 4.873, 25.276], [5.747, 4.218, 21.414], [5.222, 6.092, 21.427], [1.808, 0.877, 23.691], [5.363, 5.981, 18.274], [-0.005, 2.142, 22.029], [6.926, 3.1, 20.242], [1.811, 4.872, 25.276], [1.822, 0.766, 21.541], [5.313, 3.405, 23.881], [8.742, 0.578, 21.571], [3.562, 6.164, 25.642], [0.059, 2.287, 24.174], [3.575, 8.972, 25.702], [7.231, 8.456, 20.309], [0.068, 7.321, 22.096], [5.314, 4.874, 25.27], [7.069, 8.973, 25.7], [5.32, 8.657, 23.879], [3.361, 8.691, 20.204], [8.506, 4.331, 20.652], [8.812, 6.133, 23.695], [1.83, 6.195, 21.589], [5.282, 1.772, 20.098], [8.822, 10.125, 25.272], [8.823, 8.655, 23.887], [1.745, 7.41, 20.056], [6.55, 6.454, 19.805], [0.333, 4.945, 21.121], [0.074, 8.97, 25.708], [3.506, 10.051, 21.765], [3.8, 3.229, 20.347], [-0.18, 3.16, 20.339], [7.064, 2.289, 24.17], [5.322, 10.122, 25.271], [7.09, 7.154, 22.032], [1.837, 10.024, 19.909], [5.316, 0.88, 23.688], [7.06, 6.166, 25.648], [7.069, 7.54, 24.175], [3.566, 0.914, 25.644], [1.81, 3.401, 23.89], [8.818, 0.88, 23.684], [1.805, 6.129, 23.692], [9.534, 5.285, 17.57], [0.062, 10.165, 21.774], [3.592, 7.396, 22.023], [7.095, 9.868, 21.882], [0.063, 6.162, 25.653], [1.82, 10.123, 25.276], [7.058, 1.951, 22.004], [8.811, 3.407, 23.882], [3.051, 8.442, 14.98], [5.334, 1.63, 13.242], [8.281, 4.378, 16.962], [2.676, 5.748, 14.246], [5.361, 9.326, 20.176], [7.735, 3.264, 18.128], [3.746, 9.33, 18.088], [6.363, 8.263, 17.87], [5.605, 0.706, 11.19], [5.331, 9.617, 17.436], [4.15, 6.437, 16.614], [1.536, 3.942, 16.06], [2.44, 1.521, 16.918], [4.186, 6.822, 19.576], [6.032, 0.534, 17.936], [8.66, 9.784, 19.922], [2.876, 3.878, 18.439], [3.256, 2.762, 14.186], [2.794, 6.868, 15.536], [7.298, 6.266, 13.332], [8.066, 3.721, 13.068], [1.774, 3.004, 17.406], [1.856, 4.068, 12.714], [0.06, 8.742, 20.227], [1.854, 2.384, 20.248], [3.534, 0.473, 14.295], [8.734, 3.473, 15.519], [5.42, 7.765, 12.37]]}, "run_times": ["melt and quench of 2 cells with the learned potential PET-MAD, 64 runs (172 atoms): 3,918 to 6,129 s each on 4 vCPUs (AMD EPYC).", "r²SCAN relaxation in VASP, 125 runs (172 atoms): 1,512 to 23,569 s each on 16 vCPUs (AMD EPYC, Intel Xeon).", "HSE06 single point in VASP, 4 runs (172 atoms): 1,584 to 2,868 s each on 16 vCPUs (AMD EPYC).", "r²SCAN relaxation in VASP, with no result as it passed its time limit, 2 runs: 24,004 s each on 16 vCPUs (AMD EPYC)."]}